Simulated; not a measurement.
{"formula": "Tl2Au2P2Se6", "space_group": "C2/m", "property": "Seebeck coefficient against doping and temperature", "of": {"carriers": "holes"}, "method": {"name": "Boltzmann equation at a constant relaxation time, on HSE06's bands with spin–orbit coupling, as our own script fitted them to its levels and r²SCAN's", "program": "The DFT code and BoltzTraP2 26.3.1", "known_error": "In our only tests with gaps over 1 eV in r²SCAN, on three oxides and TiCoSb, whose gaps reach 2.2 eV, it fell short of all 14 measured coefficients, typically by a third."}, "notes": ["BoltzTraP2 interpolated the bands from 496 k-points that symmetry leaves distinct, and misses further points near the edges by about 1 meV.", "Each mass is that of one parabolic band with as many holes and the same conductivity or Seebeck coefficient.", "The values without an axis are for grains of all orientations side by side. In so low a symmetry the axes are the conductivity's principal ones, which are found anew at each doping and temperature.", "While one sign of carrier conducts, the coefficient depends on how the relaxation time changes with energy, and not on its length. The second set of values has scattering in proportion to the density of states, which in doped crystals missed measurements by more, nearly always falling short, and sometimes had the wrong sign.", "The highest power factor is sought among the dopings of 10¹⁷ to 10²¹ per cm³ that give the coefficient the carriers' own sign, and leave the Fermi level within 0.5 eV of the gap.", "Doping only moves the Fermi level in the static crystal's bands, which is crude at 10²¹ per cm³. Phonon drag and polarons are left out, and whether the crystal can be so doped or so heated isn't calculated.", "The remaining notes are on the crystal's structure and ground state.", "Without spin–orbit coupling, a narrow gap in r²SCAN+rVV10 of a compound of Sb, Te, Hg or Tl can be too wide as well as too narrow."], "caution": "Some of these results are doubtful; see the notes after them.", "values": {"net_doping_per_cm3": [1e+18, 1e+19, 1e+20, 1e+21], "seebeck_coefficient_microvolt_per_K": {"300 K": [542, 348, 179, 44], "600 K": [648, 450, 257, 83], "900 K": [694, 497, 300, 114]}, "seebeck_coefficient_with_scattering_by_density_of_states_microvolt_per_K": {"300 K": [437, 244, 92, 28], "600 K": [565, 369, 186, 48], "900 K": [629, 432, 240, 69]}, "seebeck_coefficient_by_axis_microvolt_per_K": {"best conducting": {"300 K": [549, 355, 186, 48], "600 K": [654, 457, 263, 85], "900 K": [698, 500, 303, 112]}, "second": {"300 K": [513, 318, 149, 43], "600 K": [625, 427, 238, 86], "900 K": [685, 488, 293, 120]}, "third": {"300 K": [628, 431, 232, 31], "600 K": [674, 475, 274, 73], "900 K": [702, 504, 305, 110]}}, "conductivity_over_relaxation_time_1e18_per_ohm_m_s": {"300 K": [0.037, 0.36, 3.3, 24], "600 K": [0.029, 0.29, 2.8, 21], "900 K": [0.023, 0.23, 2.3, 18]}, "conductivity_over_relaxation_time_by_axis_1e18_per_ohm_m_s": {"best conducting": {"300 K": [0.053, 0.53, 4.9, 39], "600 K": [0.044, 0.44, 4.3, 35], "900 K": [0.037, 0.37, 3.6, 29]}, "second": {"300 K": [0.045, 0.44, 3.6, 19], "600 K": [0.028, 0.28, 2.6, 17], "900 K": [0.021, 0.21, 2.0, 15]}, "third": {"300 K": [0.011, 0.12, 1.4, 14], "600 K": [0.014, 0.14, 1.4, 11], "900 K": [0.012, 0.12, 1.2, 9.4]}}, "undoped_seebeck_coefficient_microvolt_per_K": {"900 K": -492}, "undoped_seebeck_coefficient_with_scattering_by_density_of_states_microvolt_per_K": {"900 K": -772}, "undoped_seebeck_coefficient_by_axis_microvolt_per_K": {"best conducting": {"900 K": -488}, "second": {"900 K": -482}, "third": {"900 K": -518}}, "undoped_conductivity_over_relaxation_time_1e18_per_ohm_m_s": {"900 K": 0.00066}, "undoped_conductivity_over_relaxation_time_by_axis_1e18_per_ohm_m_s": {"best conducting": {"900 K": 0.001}, "second": {"900 K": 0.00055}, "third": {"900 K": 0.00041}}, "undoped_carriers_of_each_sign_per_cm3": {"900 K": 7100000000000000.0}, "fermi_level_below_the_valence_band_top_eV": {"300 K": [-0.09, -0.03, 0.04, 0.19], "600 K": [-0.25, -0.13, -0.01, 0.18], "900 K": [-0.44, -0.27, -0.08, 0.15]}, "conductivity_mass_in_electron_masses": {"300 K": [0.77, 0.78, 0.85, 1.2], "600 K": [0.98, 0.98, 1.0, 1.3], "900 K": [1.2, 1.2, 1.2, 1.6]}, "seebeck_mass_in_electron_masses": {"300 K": [1.5, 1.5, 1.7, 1.5], "600 K": [1.7, 1.7, 1.7, 1.4], "900 K": [1.6, 1.6, 1.6, 1.4]}, "highest_power_factor_over_relaxation_time_1e10_W_per_m_K2_s": {"300 K": 12, "600 K": 23, "900 K": 29}, "doping_at_that_power_factor_per_cm3": {"300 K": 2e+20, "600 K": 3e+20, "900 K": 4e+20}, "seebeck_coefficient_at_that_power_factor_microvolt_per_K": {"300 K": 134, "600 K": 170, "900 K": 180}, "gap_of_these_bands_eV": 1.55}, "structure": {"cell": {"a": 12.248, "b": 7.163, "c": 8.363, "beta": 121.6}, "sites": [["Tl", "4i", 0.2186, 0, 0.7731], ["Au", "4g", 0, 0.2673, 0], ["P", "4i", 0.4664, 0, 0.3463], ["Se", "4i", 0.2598, 0, 0.1826], ["Se", "8j", 0.0604, 0.2435, 0.3262]], "relaxed_in": "r²SCAN+rVV10", "starting_structure": "a measured one from the Crystallography Open Database"}, "ground_state": {"method": "r²SCAN+rVV10", "program": "dft", "energy_above_hull_meV_per_atom": 0, "magnetic_order": "none"}, "notes_on_the_results": {"notes": ["The bands are r²SCAN's, corrected by a fit to HSE06's own levels at 37 k-points. Near the edges the fit misses a point that is left out of it by about 5 meV, on average.", "The bands have a gap of 1.55 eV, against a gap of 1.10 eV in r²SCAN with spin–orbit coupling.", "Within 0.3 eV of their top, the valence bands have maxima at the zone-boundary point k = (1, 0, −0.5) (one valley) and at a point near k = (0.19, 0, −0.4) (2 valleys, 0.06 eV lower). Here k is in the reciprocal axes of the conventional cell. Valleys with a barrier of under 15 meV between them count as one.", "The undoped values hang on the gap, and the coefficient above all on the assumption that electrons and holes have the same relaxation time. At 900 K they hold only for a perfect crystal, since a real one's defects can outnumber so few carriers. At 900 K the coefficient can be tens of μV/K off, since the sums count no state over 18 kT from the Fermi level. At 300 and 600 K the gap is too wide for the sums to give them."]}, "run_times": {"this_property": ["r²SCAN single point, 2 runs (12 atoms): 9 s (36 k-points) and 20 s (120 k-points) on 4 vCPUs (AMD EPYC).", "r²SCAN single point with band energies (12 atoms, 36 k-points, bands at 68 k-points): 10 s on 16 vCPUs (AMD EPYC).", "r²SCAN single point with band energies, 2 runs (12 atoms, 36 k-points): 13 s (bands at 15 k-points) and 20 s (bands at 44 k-points) on 4 vCPUs (AMD EPYC).", "r²SCAN+SOC single point with band energies, 11 runs (12 atoms, 36 k-points): from 10 s (bands at 6 k-points) to 57 s (bands at 86 k-points) on 16 vCPUs (AMD EPYC), summing to 5.5 min.", "Gaussian-process model of a hybrid's correction to the bands, 3 runs: 2 s each on 4 vCPUs (Intel Xeon), summing to 6 s.", "HSE06+SOC single point with band energies, 3 runs (12 atoms, 16 k-points, light settings): from 70 s to 86 s (both of those: bands at 9 k-points) on 32 vCPUs (AMD EPYC), summing to 3.9 min.", "BoltzTraP2, band interpolation and Boltzmann transport (12 atoms, 9 bands, 496 irreducible k-points): 13 s on 4 vCPUs (Intel Xeon).", "BoltzTraP2, band interpolation and search for valleys (12 atoms, 9 bands, 496 irreducible k-points): 10 s on 4 vCPUs (Intel Xeon).", "Together these used 3.7 vCPU-hours."]}}